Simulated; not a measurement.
{"material": "amorphous SiO₂/largely crystalline HfO₂ with an oxide layer of 75% Ta and 25% Ca", "family": "dipole layers between amorphous silica and largely crystalline hafnia", "design": {"dopant": "Ca", "codopant": "Ta", "share": 75}, "added_cations_1e14_per_cm2": {"Ca": 1.81, "Ta": 5.44}, "method": "Learned potentials made this structure. NEP89 quenched the two films, and PET-MAD relaxed them, and then, with every mass set to 25 u, melted the middle of the stack at 5000 K, held it at 3200 K for 4.5 ps, cooled it to 1400 K in 9 ps and then to 100 K, and relaxed it. r²SCAN at 500 eV (PAW, Γ point, dipole correction) then relaxed it for up to 12 steps, towards 0.12 eV/Å. Atoms tagged 0 stayed where the potentials put them, and those tagged 2 moved as one body. The undoped stacks' and crystalline oxides' values were calculated beforehand in the DFT code, with the same PAW files. A threshold shift is the vacuum step of a blank, which is the same stack with a layer of HfO₂, less this stack's.", "check_against_measurements": "This method missed its check: for six elements, differences between mean shifts were 0.32 V off, where 0.25 was allowed and predicting no change gives 0.44. That supports a large change's direction, and not its size. The other quantities are unchecked. No measured shift was compared for Ca.", "limits": "There is no silicon channel, gate metal or fixed charge, and the layer was put at the interface by hand. The potentials have no explicit long-range electrostatics. PET-MAD's energies favour large dipoles more than r²SCAN's do, so it probably exaggerates differences between layers. The slab's free faces can set its gap. The melt's height is fixed by an assumed volume for each oxide, which the added thickness mostly repeats.", "note": "This is one small glass. Its step scatters from glass to glass by 0.6 to 1.2 V, depending on the layer, so only the mean of many is a prediction. A state's shares are as the DFT code divides it among the atoms, and another division would give other shares.", "zero_of_the_shifts": "The blank only adds HfO₂ to HfO₂, which should shift nothing, yet its vacuum step lies 0.26 ± 0.05 V from that of the stack with no layer, for an unknown cause. So the zero of these shifts is unsure by about that much, and those from the blank were mostly more negative than the measured ones.", "threshold_shift_of_all_cells_V": {"mean": -0.268, "standard_error": 0.07, "cells": 128, "mean_from_the_stack_with_no_layer": -0.003}, "r2SCAN": {"vacuum_step_hafnia_less_silica_eV": -2.256, "slab_gap_eV": 3.12, "highest_filled_state_shares": {"Si": 0.04, "O": 0.95, "Hf": 0.0, "Ta": 0.0, "Ca": 0.02}, "lowest_empty_state_shares": {"Si": 0.0, "O": 0.35, "Hf": 0.08, "Ta": 0.57, "Ca": 0.0}, "threshold_shift_V": 0.473, "largest_force_left_eV_per_angstrom": 0.074, "dopants": {"Ca": {"effective_coordination_number": 4.31, "oxygen_bond_angstrom": 2.317, "share_of_its_oxygens_on_Si": 0.3, "share_of_its_oxygens_on_Hf": 0.2}, "Ta": {"effective_coordination_number": 5.12, "oxygen_bond_angstrom": 1.965, "share_of_its_oxygens_on_Si": 0.22, "share_of_its_oxygens_on_Hf": 0.52}}, "Si_O_Si_bridges": 44, "oxygens_on_one_Si": 8, "O_O_bonds": 0}, "structure_from_the_learned_potentials": {"cell_angstrom": [10.5, 10.5, 30.0], "elements": "Si Si Si O O Si O Si O O O O O Si O Si O Si O O O Si O O Si O O O O O Si Si Si O Si Si O Si O O O O Si O Si O O O O O Si Si O O O Si Si O O O Si O O Si O O O O O O O O O O Hf O Hf Hf Hf O O Hf O O O O O O Hf Hf O Hf Hf O O Hf Hf O O Hf Hf Hf O O O Hf O Hf O Hf Hf O O O O O Hf O O Hf O O O O O O O O O O Hf O O O O O Hf O O Hf O O O Hf O O O O Ta Ca O O O Ca O O O O O O O O Ta Ta O O Ta Ta Ta", "tags": "0111111110000101010111011111001000110011111001111100000000010000100101112111222211211221122121221212212121112212111211221111212112112221212222211111111111111111111111111", "positions_angstrom": [[6.223, 4.49, 6.783], [6.034, 4.319, 9.861], [8.325, 2.548, 10.721], [4.365, 3.479, 12.768], [8.907, 7.47, 13.193], [1.444, 5.773, 10.801], [1.073, 4.902, 9.495], [9.447, 7.563, 11.67], [8.054, 7.649, 10.826], [4.187, 0.811, 6.132], [7.568, 8.087, 6.234], [6.368, 3.982, 8.311], [7.666, 4.291, 6.035], [3.65, 7.614, 11.445], [9.73, 7.758, 7.715], [7.298, 0.524, 12.51], [4.166, 2.169, 8.327], [9.953, 8.85, 16.788], [9.373, 4.705, 7.97], [0.654, 8.03, 17.529], [3.001, 1.03, 12.974], [2.794, 1.137, 11.359], [4.89, 8.663, 6.588], [5.762, 6.498, 18.734], [8.372, 8.563, 14.264], [6.616, 5.753, 10.205], [5.18, 7.878, 10.868], [6.987, 10.338, 11.053], [3.679, 10.112, 8.426], [10.27, 10.38, 7.443], [7.478, 0.132, 9.526], [9.988, 9.17, 8.457], [6.169, 7.696, 7.043], [6.127, 0.39, 8.608], [6.563, 7.345, 10.192], [3.455, 3.881, 11.479], [9.416, 6.224, 5.686], [9.2, 7.764, 6.181], [9.583, 3.492, 10.34], [2.573, 2.662, 10.922], [2.709, 8.986, 11.361], [10.424, 8.878, 11.466], [1.28, 9.366, 10.671], [8.571, 9.499, 9.134], [10.389, 3.931, 8.982], [5.904, 1.038, 13.171], [8.321, 1.503, 9.486], [6.875, 3.274, 10.762], [2.638, 6.791, 10.383], [9.713, 8.79, 15.189], [9.216, 4.729, 6.339], [3.746, 9.859, 6.806], [6.428, 7.874, 8.667], [5.076, 3.48, 6.178], [2.205, 9.547, 6.266], [0.645, 10.102, 6.11], [0.906, 2.618, 6.44], [0.977, 9.071, 9.077], [0.717, 1.18, 5.638], [4.47, 4.346, 10.3], [3.995, 2.358, 6.706], [5.842, 6.102, 6.745], [2.51, 2.918, 6.314], [4.596, 0.791, 9.089], [4.232, 0.777, 10.648], [0.59, 2.769, 8.06], [10.373, 3.712, 5.764], [1.395, 0.473, 10.879], [10.183, 8.895, 5.415], [7.116, 8.057, 15.171], [8.361, 1.736, 12.144], [2.237, 4.882, 11.936], [9.79, 4.745, 22.763], [6.375, 3.656, 18.545], [1.101, 4.806, 19.24], [1.071, 6.082, 20.894], [1.041, 0.61, 23.056], [6.29, 8.518, 24.153], [2.786, 3.272, 24.155], [6.29, 9.992, 22.764], [4.596, 3.408, 20.43], [9.789, 2.271, 20.481], [6.29, 2.02, 22.57], [0.992, 0.837, 20.874], [4.545, 8.7, 20.479], [4.538, 1.975, 24.528], [1.04, 1.98, 24.528], [2.952, 8.825, 18.539], [6.429, 2.398, 20.494], [9.79, 3.274, 24.156], [2.791, 9.995, 22.77], [8.325, 4.675, 18.39], [6.287, 3.27, 24.155], [8.041, 6.397, 20.866], [1.04, 7.228, 24.529], [9.793, 8.523, 24.157], [4.535, 10.238, 19.081], [2.79, 2.022, 22.57], [8.477, 8.64, 17.465], [4.54, 0.608, 23.055], [4.538, 5.856, 23.049], [8.014, 10.12, 18.887], [6.293, 7.268, 22.566], [4.479, 6.079, 20.93], [8.036, 1.975, 24.527], [1.006, 10.007, 19.179], [9.738, 1.049, 18.895], [2.814, 2.201, 20.437], [8.041, 7.225, 24.522], [1.039, 5.861, 23.053], [6.21, 7.374, 20.509], [1.036, 4.422, 24.582], [7.574, 6.048, 17.12], [4.652, 1.629, 17.628], [2.756, 6.098, 18.834], [4.538, 4.416, 24.576], [4.504, 4.828, 18.905], [1.052, 3.41, 20.695], [9.796, 2.024, 22.572], [2.791, 8.52, 24.155], [2.696, 0.75, 19.022], [10.16, 3.547, 18.416], [9.657, 9.162, 19.677], [8.09, 1.027, 20.952], [8.038, 4.418, 24.578], [5.974, 9.202, 17.888], [9.792, 9.995, 22.769], [3.553, 1.043, 15.489], [8.174, 3.548, 20.27], [6.289, 4.742, 22.763], [9.882, 7.348, 20.471], [7.168, 9.01, 20.237], [4.541, 7.223, 24.522], [2.789, 7.272, 22.568], [9.801, 7.274, 22.569], [4.548, 0.895, 20.848], [8.039, 5.857, 23.051], [9.87, 5.973, 18.969], [2.787, 4.744, 22.767], [8.04, 0.606, 23.056], [4.542, 9.665, 24.58], [8.039, 9.667, 24.581], [1.042, 9.67, 24.585], [2.932, 7.474, 20.374], [3.772, 6.99, 12.877], [2.072, 6.126, 15.998], [2.333, 8.904, 15.486], [4.261, 4.271, 17.016], [6.547, 2.158, 17.135], [1.434, 0.335, 14.802], [4.625, 7.257, 16.405], [1.334, 2.19, 16.828], [6.445, 1.047, 19.009], [3.603, 5.548, 14.46], [7.917, 0.83, 16.994], [0.011, 6.361, 11.349], [8.269, 3.247, 16.904], [2.675, 3.478, 18.735], [7.994, 9.939, 13.492], [1.27, 8.565, 20.564], [5.87, 2.416, 15.422], [0.11, 10.357, 17.052], [9.87, 1.882, 16.89], [4.433, 1.96, 14.042], [3.214, 3.336, 14.958], [9.946, 1.642, 15.137], [3.197, 2.652, 16.748], [6.421, 7.574, 16.911], [2.584, 7.681, 16.756]]}, "structure_after_r2SCAN": {"cell_angstrom": [10.5, 10.5, 30.0], "elements": "Si Si Si O O Si O Si O O O O O Si O Si O Si O O O Si O O Si O O O O O Si Si Si O Si Si O Si O O O O Si O Si O O O O O Si Si O O O Si Si O O O Si O O Si O O O O O O O O O O Hf O Hf Hf Hf O O Hf O O O O O O Hf Hf O Hf Hf O O Hf Hf O O Hf Hf Hf O O O Hf O Hf O Hf Hf O O O O O Hf O O Hf O O O O O O O O O O Hf O O O O O Hf O O Hf O O O Hf O O O O Ta Ca O O O Ca O O O O O O O O Ta Ta O O Ta Ta Ta", "tags": "0111111110000101010111011111001000110011111001111100000000010000100101112111222211211221122121221212212121112212111211221111212112112221212222211111111111111111111111111", "positions_angstrom": [[6.223, 4.49, 6.783], [6.029, 4.346, 9.845], [8.312, 2.589, 10.676], [4.444, 3.517, 12.68], [9.014, 7.56, 13.213], [1.456, 5.794, 10.776], [1.072, 4.918, 9.479], [9.479, 7.604, 11.657], [8.056, 7.666, 10.864], [4.187, 0.811, 6.132], [7.568, 8.087, 6.234], [6.368, 3.982, 8.311], [7.666, 4.291, 6.035], [3.66, 7.632, 11.42], [9.73, 7.758, 7.715], [7.364, 0.596, 12.47], [4.166, 2.169, 8.327], [10.123, 9.162, 16.728], [9.373, 4.705, 7.97], [0.821, 8.36, 17.494], [3.085, 1.121, 12.979], [2.833, 1.172, 11.358], [4.89, 8.663, 6.588], [6.021, 6.894, 18.641], [8.551, 8.736, 14.211], [6.643, 5.761, 10.216], [5.195, 7.887, 10.866], [7.014, 10.383, 11.045], [3.679, 10.112, 8.426], [10.27, 10.38, 7.443], [7.489, 0.152, 9.505], [9.988, 9.17, 8.457], [6.169, 7.696, 7.043], [6.127, 0.39, 8.608], [6.578, 7.353, 10.191], [3.466, 3.932, 11.438], [9.416, 6.224, 5.686], [9.2, 7.764, 6.181], [9.578, 3.525, 10.336], [2.603, 2.688, 10.912], [2.72, 8.998, 11.345], [10.425, 8.93, 11.439], [1.296, 9.397, 10.66], [8.571, 9.499, 9.134], [10.389, 3.931, 8.982], [5.981, 1.062, 13.195], [8.323, 1.53, 9.454], [6.846, 3.278, 10.736], [2.659, 6.802, 10.361], [9.887, 9.0, 15.135], [9.216, 4.729, 6.339], [3.746, 9.859, 6.806], [6.428, 7.874, 8.667], [5.076, 3.48, 6.178], [2.205, 9.547, 6.266], [0.645, 10.102, 6.11], [0.906, 2.618, 6.44], [0.977, 9.071, 9.077], [0.717, 1.18, 5.638], [4.458, 4.408, 10.25], [3.995, 2.358, 6.706], [5.842, 6.102, 6.745], [2.51, 2.918, 6.314], [4.596, 0.791, 9.089], [4.258, 0.782, 10.654], [0.59, 2.769, 8.06], [10.373, 3.712, 5.764], [1.432, 0.499, 10.903], [10.183, 8.895, 5.415], [7.25, 8.346, 15.104], [8.384, 1.823, 12.111], [2.241, 4.902, 11.909], [10.007, 5.279, 22.634], [6.575, 4.07, 18.385], [1.293, 5.276, 19.078], [1.295, 6.574, 20.744], [1.258, 1.144, 22.926], [6.507, 9.052, 24.023], [3.003, 3.806, 24.026], [6.507, 10.526, 22.634], [4.8, 3.898, 20.272], [9.999, 2.75, 20.335], [6.507, 2.554, 22.441], [1.2, 1.343, 20.74], [4.744, 9.177, 20.348], [4.755, 2.509, 24.399], [1.257, 2.514, 24.399], [3.121, 9.282, 18.411], [6.636, 2.865, 20.35], [10.007, 3.808, 24.026], [3.008, 10.529, 22.64], [8.523, 5.079, 18.235], [6.504, 3.804, 24.025], [8.251, 6.902, 20.771], [1.257, 7.762, 24.399], [10.01, 9.056, 24.028], [4.734, 10.698, 18.951], [3.007, 2.556, 22.44], [8.635, 9.003, 17.396], [4.757, 1.142, 22.925], [4.755, 6.39, 22.919], [8.222, 10.542, 18.767], [6.51, 7.802, 22.437], [4.692, 6.588, 20.816], [8.253, 2.509, 24.397], [1.204, 10.47, 19.061], [9.937, 1.483, 18.773], [3.012, 2.684, 20.302], [8.258, 7.759, 24.392], [1.256, 6.395, 22.923], [6.42, 7.858, 20.394], [1.253, 4.956, 24.452], [7.779, 6.433, 16.978], [4.863, 2.022, 17.561], [2.99, 6.561, 18.715], [4.755, 4.95, 24.447], [4.71, 5.255, 18.719], [1.252, 3.915, 20.554], [10.013, 2.558, 22.442], [3.008, 9.054, 24.026], [2.889, 1.224, 18.89], [10.356, 3.972, 18.278], [9.862, 9.607, 19.556], [8.305, 1.534, 20.832], [8.255, 4.952, 24.448], [6.155, 9.613, 17.797], [10.009, 10.529, 22.639], [3.685, 1.274, 15.517], [8.371, 4.024, 20.13], [6.506, 5.276, 22.634], [10.098, 7.8, 20.34], [7.355, 9.512, 20.151], [4.758, 7.757, 24.392], [3.006, 7.806, 22.439], [10.018, 7.808, 22.44], [4.763, 1.393, 20.707], [8.256, 6.391, 22.921], [10.034, 6.382, 18.876], [3.004, 5.278, 22.637], [8.257, 1.14, 22.926], [4.759, 10.199, 24.45], [8.256, 10.201, 24.451], [1.259, 10.204, 24.456], [3.135, 7.95, 20.256], [3.776, 7.025, 12.862], [2.224, 6.395, 16.071], [2.454, 9.15, 15.389], [4.455, 4.615, 16.855], [6.738, 2.538, 16.999], [1.558, 0.584, 14.736], [4.777, 7.616, 16.38], [1.489, 2.537, 16.781], [6.685, 1.489, 18.882], [3.79, 5.748, 14.57], [8.11, 1.203, 16.857], [0.038, 6.403, 11.335], [8.46, 3.622, 16.753], [2.868, 3.927, 18.598], [8.187, 10.084, 13.418], [1.479, 9.062, 20.46], [6.012, 2.69, 15.298], [0.257, 10.683, 16.954], [10.026, 2.262, 16.759], [4.549, 2.076, 13.987], [3.326, 3.537, 14.879], [10.16, 1.979, 15.022], [3.348, 2.958, 16.679], [6.586, 7.95, 16.847], [2.738, 8.005, 16.717]]}, "run_times": ["melt and quench of 2 cells with the learned potential PET-MAD, 64 runs (169 atoms): 2,121 to 4,996 s each on 4 vCPUs (AMD EPYC, Intel Xeon).", "r²SCAN relaxation, 128 runs (169 atoms): 104 to 1,045 s each on 16 vCPUs (AMD EPYC, Intel Xeon).", "HSE06 single point, 4 runs (169 atoms): 406 to 755 s each on 16 vCPUs (AMD EPYC)."]}